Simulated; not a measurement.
{"formula": "YRh2", "space_group": "Fd-3m", "property": "relaxed structure and ground state", "method": {"name": "r²SCAN+D4", "program": "dft", "in_general": "The crystal is relaxed with density functional theory in a plane-wave PAW code, using r²SCAN+D4, with spin. That is r²SCAN, a meta-GGA functional, with the D4 correction for dispersion forces. DFT starts from a learned potential's guess (PET-MAD or PET-OMat) where that lies near the starting structure, and from the starting structure too where the guess goes far. A few collinear magnetic orders are tried wherever a moment survives, and the relaxation keeps the starting symmetry unless such an order lowers it. All this is at 0 K, for perfectly ordered crystals, without zero-point energy, spin–orbit coupling or a Hubbard U. D4 adds an attraction between pairs of atoms, whose strength goes by their elements, their numbers of neighbours and their estimated charges, and a term for triples. For many elements the pairs' strength can change abruptly with the number of neighbours, which put steps of up to 40 meV per atom in the energies of their measured crystals as we scaled the cells. Such steps turned up with Be, Na, Mg, K, Ca, Cr, Mn, Fe, Co, Ni, Rb, Sr, Tc, Ru, Pd, In, Sn, Cs, Ba, Eu, Re, Os, Tl and Pb, though seldom with some of them. Smaller ones, of up to about 7 meV per atom, also turned up with some of the other elements, most often Mo and W."}, "values": {"volume_Å3_per_atom": 17.41, "density_g_per_cm3": 9.37, "formation_energy_eV_per_atom": -0.758, "band_gap_eV": 0.0, "magnetic_order": "none"}, "structure": {"origin_choice": 2, "cell": {"a": 7.475}, "sites": [["Y", "8a", 0.125, 0.125, 0.125], ["Rh", "16d", 0.5, 0.5, 0.5]], "relaxed_in": "r²SCAN+D4", "starting_structure": "a measured one from the Crystallography Open Database", "before_relaxation": {"space_group": "Fd-3m", "origin_choice": 2, "cell": {"a": 7.488}, "sites": [["Y", "8a", 0.125, 0.125, 0.125], ["Rh", "16d", 0.5, 0.5, 0.5]]}}, "measured": ["Measured at an unlisted temperature: a = 7.488 Å (Transactions of the American Society for Metals 53, 479, 1961; COD 1537870). The relaxed volume is 0.5% smaller."], "notes_on_the_results": {"notes": ["Relaxed YRh₂: space group Fd-3m, 6 atoms in the primitive cell, 17.41 Å³ per atom, 9.37 g/cm³", "Neighbours: Y has 12 Rh at 3.10 Å and 4 Y at 3.24 Å. Rh has 6 Rh at 2.64 Å and 6 Y at 3.10 Å [icosahedron].", "Formation energy: −0.758 eV per atom, from hcp Y (space group P6_3/mmc, ferromagnetic in r²SCAN+D4, unlike the real metal; the moments lower it by about 40 meV per atom) and fcc Rh (space group Fm-3m).", "Magnetism: no moments. No lower state came from starting with parallel spins.", "Band gap (r²SCAN+D4): none, so it is a metal. The density of states at the Fermi level, averaged over about 0.1 eV, is 0.47 per eV per atom."]}, "run_times": {"this_calculation": ["r²SCAN+D4 single point, 5 runs (6 atoms): from 12 s (7×7×7 k-mesh, light settings) to 19 s (7×7×7 k-mesh, spin-polarised, light settings) on 4 vCPUs (Intel Xeon), summing to 82 s.", "r²SCAN+D4 relaxation (6 atoms, 7×7×7 k-mesh, 5 steps): 23 s on 4 vCPUs (Intel Xeon).", "r²SCAN+D4 single point with band energies (6 atoms, 432 k-points, bands at 83 k-points): 22 s on 4 vCPUs (Intel Xeon).", "Together these used 8.5 vCPU-minutes."]}}